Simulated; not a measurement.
{"series": "Guests making the same hops into vacancies of amorphous TiB₂, in which only the guest changes", "guest": "Ge", "host": "amorphous TiB₂", "what": "One Ge atom on a site of Ti, hopping into a vacancy of that site's element beside it. A real glass needn't diffuse by vacancies, which can close up, above all when it's warm.", "method": "Plane-wave PAW DFT in our DFT code, in neutral cells at the host's own lattice, with a Gaussian smearing of 0.1 eV and no vibrational terms. r²SCAN relaxed the atoms to about 0.025 eV/Å, and ran climbing-image elastic bands to 0.06, at the one k-point (¼, ¼, ¼) and without the program's default test that a top has only one unstable direction. Its energies are single points with a search for lower electronic states, on a shifted 2×2×2 mesh, with a smooth cutoff centred on 510 eV, and are extrapolated to no smearing. PBEsol and RPBE have the same structures, scaled to the host's volume in that functional, with no relaxation or search of their own, so a very low barrier can come out negative. They start from r²SCAN's state, or for a foreign guest from V to Ni afresh, with a moment on it.", "search": "The learned potential PET-MAD-S 1.6 tried 24 random vacancies, each with up to three of its nearest like atoms. 24 stayed open at both ends of a hop with a barrier, and each took its easiest such hop. r²SCAN ran 12 of them for the host's own atom, and these are among those that it confirmed. So they aren't a fair sample of all its sites, and probably favour that atom over a guest. A guest starts from that atom's band. The potential also relaxed three bowed paths for it, and r²SCAN ran the lowest that went another way, if that was about as low. Other neighbours' hops, and the vacancy's way back round the guest, weren't tried.", "definitions": "The substitution energy is that of exchanging a host atom for the guest, with both elements as reservoirs. It and the binding count from any lower state to which the host relaxed once its atom was put back (host_settled_by_eV). A vacancy's formation energy is against its own element too. The binding is positive where the guest makes the vacancy cheaper to form. The barrier is the path's top over its start. The activation over the host's own atom is the guest's barrier, less that atom's on the same hop and less the binding. An element's reference is its crystal, relaxed in each functional: diamond-type Ge; hexagonal close-packed Ti. A rate is (kT/h) exp(−barrier/kT), with that prefactor assumed, for a guest that is already at the start. It ignores the hop back, and so is no rate of diffusion. Neighbours lie within 0.45 Å of the sum of the two covalent radii. Charges and volumes are Bader's, and are null where the program warned of unstable basins at or beside the guest, and for Be, whose charges proved erratic. Moments are Hirshfeld's, and in a host that is otherwise no magnet a small one on the cell alone may be an artefact. atoms_near lists those within 3.6 Å of the guest, by their x, y and z from it in Å. band is at the one k-point, and gives each image's distance of the guest from its start in Å, and its energy in eV. Of the other bands, an unfinished one was usually stopped as too high, so its top is no saddle, and one to no well ends under 0.05 eV below its top. band's_warnings are the program's own codes. estimated_change_at_a_relaxed_volume_eV comes from the pressures and the bulk modulus, and isn't included in any value.", "lab_check": "This sort of host hasn't been checked. In metallic glasses, changes between guests in the main method's mean activation over the host's own atom missed those in measured activation energies of diffusion by 105% of their size.", "known_errors": "Sites differ, and one guest's barriers in one host scatter by a median 60% of their mean. A missed path leaves a barrier too high. Twice as many bowed paths from another seed moved 48 barriers by a mean of 0.000 eV (0.0% of their mean size). Going from the one k-point to the mesh moved 1309 barriers of voids and vacancies by a mean of 0.05 eV (5% of their mean size), and a 3×3×3 mesh then moved 16 voids' barriers by a mean of 0.02 eV (1% of their mean size). VASP's r²SCAN, on the same structures, differed from 23 barriers by a mean of 0.005 eV (0.5% of their mean size). The test of a top's order left 13 voids' barriers unchanged, 12 of them in metallic glasses. Three more, in trial cells of nitrides, gave no comparison, as the repeat found a lower start. No larger cell was tried.", "the_host": {"cells": "3 periodic cells with no surface, chosen from four or five for a low energy and no strong Bragg peak, though so small a cell can be partly ordered or demixed. Learned potentials quenched them from the melt (NEP89, under 1 GPa, at about 100 and 500 K/ps). The learned PET-MAD-S 1.6 annealed each briefly and kept whichever of 450 or more local disturbances, swaps of unlike atoms among them, lowered it, and r²SCAN relaxed it to about zero stress. Such a glass can still settle further, and a deposited film can be more porous, less pure or crystalline.", "atoms_in_a_cell": {"B": 80, "Ti": 40}, "in_r²SCAN_without_spin": {"density_g_cm3": 4.17, "one_cell's_rough_bulk_modulus_GPa": 210, "states_at_the_Fermi_level_per_eV_and_atom": 0.28, "mean_Bader_charges_e": {"B": -0.72, "Ti": 1.43}}}, "over_the_hops": {"on_Ti_sites": {"substitution_energy_eV": {"count": 4, "mean": {"r²SCAN": 3.82, "PBEsol": 3.46, "RPBE": 3.53}, "r²SCAN's_range": [2.94, 4.45], "r²SCAN's_standard_error": 0.31, "methods'_agreement_beyond_0.05_eV": {"on_each_member's_sign": {"agree": 4, "disagree": 0}, "on_each_pair's_order": {"agree": 5, "disagree": 0, "too_close_to_tell": 1}}}, "binding_to_the_vacancy_eV": {"count": 3, "mean": {"r²SCAN": 0.21, "PBEsol": 0.18, "RPBE": 0.2}, "r²SCAN's_range": [-0.36, 0.58], "r²SCAN's_standard_error": 0.29, "methods'_agreement_beyond_0.05_eV": {"on_each_member's_sign": {"agree": 3, "disagree": 0}, "on_each_pair's_order": {"agree": 3, "disagree": 0}}}, "barrier_eV": {"count": 4, "mean": {"r²SCAN": 0.78, "PBEsol": 0.65, "RPBE": 0.7}, "r²SCAN's_range": [0.46, 1.35], "r²SCAN's_standard_error": 0.2, "methods'_agreement_beyond_0.05_eV": {"on_each_member's_sign": {"agree": 4, "disagree": 0}, "on_each_pair's_order": {"agree": 5, "disagree": 0, "too_close_to_tell": 1}}}, "activation_over_the_host's_own_atom_eV": {"count": 3, "mean": {"r²SCAN": -0.9, "PBEsol": -1.01, "RPBE": -0.93}, "r²SCAN's_range": [-1.13, -0.72], "r²SCAN's_standard_error": 0.12, "methods'_agreement_beyond_0.05_eV": {"on_each_member's_sign": {"agree": 3, "disagree": 0}, "on_each_pair's_order": {"agree": 2, "disagree": 0, "too_close_to_tell": 1}}}}}, "hops": [{"hop": 1, "cell": 2, "between_sites_of": "Ti", "doubts": ["Some of these results are doubtful; see the notes after them."], "barrier_eV": {"r²SCAN": 0.5, "PBEsol": 0.39, "RPBE": 0.52}, "end_over_start_eV": {"r²SCAN": 0.35, "PBEsol": 0.15, "RPBE": 0.36}, "substitution_energy_eV": {"r²SCAN": 3.93, "PBEsol": 3.66, "RPBE": 3.64}, "binding_to_the_vacancy_eV": {"r²SCAN": -0.36, "PBEsol": -0.36, "RPBE": -0.29}, "activation_over_the_host's_own_atom_eV": {"r²SCAN": -0.85, "PBEsol": -0.96, "RPBE": -0.83}, "barrier_of_the_host's_own_atom_eV": {"r²SCAN": 1.7, "PBEsol": 1.71, "RPBE": 1.64}, "vacancy's_formation_energy_with_no_guest_eV": {"r²SCAN": 2.41, "PBEsol": 2.81, "RPBE": 2.27}, "log10_of_the_hop's_rate_per_s": {"100 °C": {"r²SCAN": 6.2, "PBEsol": 7.6, "RPBE": 5.9, "spread": 1.7}, "400 °C": {"r²SCAN": 9.4, "PBEsol": 10.2, "RPBE": 9.3, "spread": 0.9}}, "in_r²SCAN": {"with_no_vacancy": {"distance_from_the_site_Å": 0.6, "neighbours": {"B": {"count": 4, "shortest_Å": 2.17, "mean_Å": 2.29}, "Ti": {"count": 5, "shortest_Å": 2.55, "mean_Å": 2.78}}, "charge_e": 0.0, "volume_Å³": 15.0, "moment_μB": 0.0, "cell's_moment_μB": 0.5}, "at_the_start": {"neighbours": {"B": {"count": 6, "shortest_Å": 2.15, "mean_Å": 2.38}, "Ti": {"count": 4, "shortest_Å": 2.68, "mean_Å": 2.85}}, "charge_e": 0.22, "volume_Å³": 15.3, "moment_μB": 0.0, "atoms_near": "B -1.41 1.36 -0.88; B 0.36 -2.08 1.09; B 1.24 1.16 1.66; B 2.32 0.23 0.61; B -2.29 -0.30 -0.88; B 1.97 -1.43 0.42; Ti 0.69 -2.20 -1.38; B -0.15 2.21 1.52; B -0.57 -1.27 2.33; Ti -1.91 -1.89 0.54; Ti -0.49 0.01 -2.85; B -1.64 2.49 0.46; Ti 0.77 2.42 -1.74; B -1.77 -1.70 -1.87; B 2.56 1.82 -0.27; B 1.43 2.76 0.94; Ti 1.79 -0.94 2.67; Ti -0.29 0.61 3.29; B -1.47 2.24 -2.31; B -0.31 -3.53 0.36"}, "at_the_top": {"neighbours": {"B": {"count": 5, "shortest_Å": 2.09, "mean_Å": 2.24}, "Ti": {"count": 3, "shortest_Å": 2.63, "mean_Å": 2.78}}, "charge_e": 0.48, "volume_Å³": 14.3, "moment_μB": 0.0, "cell's_moment_μB": 0.5, "atoms_near": "B 1.03 1.73 0.56; B 0.44 -1.68 1.21; B -0.33 0.83 -2.05; B -0.63 2.06 -0.74; B -1.15 -0.77 -2.04; B 2.42 0.72 0.64; Ti -0.91 -2.39 -0.61; Ti 1.09 0.11 2.43; B -2.20 1.75 0.07; B 1.35 -2.51 -0.12; B -1.33 -2.12 1.58; Ti -0.76 2.37 1.74; B -2.70 -1.01 -1.03; B -2.73 -1.59 0.68; B -3.30 0.34 -0.11; B 2.51 2.28 -0.16; B 3.36 -0.22 -0.53; B -2.80 1.21 1.64; Ti 2.83 -1.53 1.43; B 2.92 -1.86 -0.80; B -0.17 -1.93 3.00"}, "moving_most_across_the_top": "the guest", "at_the_end": {"neighbours": {"B": {"count": 3, "shortest_Å": 2.04, "mean_Å": 2.23}, "Ti": {"count": 4, "shortest_Å": 2.58, "mean_Å": 2.76}}, "charge_e": 0.05, "volume_Å³": 15.7, "moment_μB": 0.0, "cell's_moment_μB": 0.5}, "jump_Å": 2.41, "neighbours_left_behind": 9, "other_atoms_that_moved_over_1_Å": [], "band": [[0.0, 0.0], [0.5, 0.05], [1.0, 0.33], [1.6, 0.53], [2.1, 0.42], [2.4, 0.4], [2.4, 0.5], [2.4, 0.5]], "band's_warnings": ["neb_end_point"], "moved_with_spin": false, "rise_in_the_cell's_pressure_from_start_to_top_GPa": -0.09, "estimated_change_at_a_relaxed_volume_eV": {"barrier": 0.0}}, "notes_on_the_results": {"doubts": ["The end lies under 0.05 eV below the top, on the band or in the single points, so the guest may fall straight back."]}}, {"hop": 2, "cell": 2, "between_sites_of": "Ti", "doubts": ["Some of these results are doubtful; see the notes after them."], "barrier_eV": {"r²SCAN": 1.35, "PBEsol": 1.07, "RPBE": 1.14}, "end_over_start_eV": {"r²SCAN": 1.35, "PBEsol": 1.07, "RPBE": 1.14}, "substitution_energy_eV": {"r²SCAN": 2.94, "PBEsol": 2.6, "RPBE": 2.73}, "binding_to_the_vacancy_eV": {"r²SCAN": 0.58, "PBEsol": 0.5, "RPBE": 0.5}, "activation_over_the_host's_own_atom_eV": {"r²SCAN": -0.72, "PBEsol": -0.89, "RPBE": -0.86}, "barrier_of_the_host's_own_atom_eV": {"r²SCAN": 1.49, "PBEsol": 1.47, "RPBE": 1.5}, "vacancy's_formation_energy_with_no_guest_eV": {"r²SCAN": 3.32, "PBEsol": 3.61, "RPBE": 3.05}, "log10_of_the_hop's_rate_per_s": {"100 °C": {"r²SCAN": -5.3, "PBEsol": -1.6, "RPBE": -2.5, "spread": 3.7}, "400 °C": {"r²SCAN": 3.1, "PBEsol": 5.1, "RPBE": 4.6, "spread": 2.0}}, "in_r²SCAN": {"with_no_vacancy": {"distance_from_the_site_Å": 0.4, "neighbours": {"B": {"count": 4, "shortest_Å": 2.3, "mean_Å": 2.34}, "Ti": {"count": 6, "shortest_Å": 2.61, "mean_Å": 2.9}}, "charge_e": -0.08, "volume_Å³": 16.2, "moment_μB": 0.0, "cell's_moment_μB": 0.3}, "at_the_start": {"neighbours": {"B": {"count": 4, "shortest_Å": 2.23, "mean_Å": 2.3}, "Ti": {"count": 4, "shortest_Å": 2.6, "mean_Å": 2.78}}, "charge_e": -0.03, "volume_Å³": 16.6, "moment_μB": 0.0, "cell's_moment_μB": 0.2, "atoms_near": "B 1.18 -0.32 1.86; B 2.05 0.66 -0.59; B 1.05 -0.99 -1.85; B -0.88 2.18 0.50; Ti -1.39 -1.91 -1.08; Ti 1.37 1.98 1.17; Ti -0.77 -1.82 1.99; B -2.65 -0.47 0.96; B 0.06 2.84 -0.75; B 1.60 2.22 -1.25; B -2.43 1.61 0.84; Ti -0.86 -0.02 -2.92; B 0.51 0.86 2.95; B 0.94 -2.63 -1.46; Ti -2.04 2.12 -1.52; B -3.29 0.56 -0.30; B 3.24 0.47 0.90; B -2.85 -0.09 -1.91; B 1.45 -1.82 2.53; B -2.50 0.56 2.41; B 0.13 -2.06 -2.92"}, "at_the_top": {"neighbours": {"B": {"count": 6, "shortest_Å": 2.21, "mean_Å": 2.36}, "Ti": {"count": 2, "shortest_Å": 3.09, "mean_Å": 3.09}}, "charge_e": 0.63, "volume_Å³": 15.4, "moment_μB": 0.0, "atoms_near": "B -1.29 -0.38 -1.75; B -0.77 0.55 2.05; B 0.79 -2.21 -0.43; B -0.21 -2.23 0.89; B -1.25 -1.13 1.72; B -0.71 2.11 1.06; B -0.41 -1.86 -1.85; B -1.15 1.30 -2.21; B 1.38 2.21 -1.07; B -0.32 2.70 -0.86; B 0.96 2.73 0.64; Ti -2.41 -1.93 -0.05; Ti 1.00 -1.12 2.71; B 2.08 1.25 -2.30; Ti -3.02 0.47 1.64; B 1.22 -2.51 -2.08; Ti 3.09 -1.79 -0.36; Ti 3.23 1.57 -0.02"}, "moving_most_across_the_top": "B, 5.8 Å from the guest", "at_the_end": {"neighbours": {"B": {"count": 6, "shortest_Å": 2.21, "mean_Å": 2.36}, "Ti": {"count": 2, "shortest_Å": 3.09, "mean_Å": 3.09}}, "charge_e": 0.63, "volume_Å³": 15.4, "moment_μB": 0.0}, "jump_Å": 3.22, "neighbours_left_behind": 7, "other_atoms_that_moved_over_1_Å": [], "band": [[0.0, 0.0], [0.4, 0.13], [0.8, 0.26], [1.1, 0.35], [1.4, 0.47], [1.8, 0.7], [2.2, 1.04], [2.6, 1.35], [3.0, 1.35], [3.2, 1.35], [3.2, 1.37]], "band's_warnings": ["barrier_unreliable"], "other_bands'_tops_eV": ["1.37 (to no well)"], "moved_with_spin": false, "rise_in_the_cell's_pressure_from_start_to_top_GPa": -0.64, "estimated_change_at_a_relaxed_volume_eV": {"barrier": -0.01}}, "notes_on_the_results": {"doubts": ["The motion across the top is chiefly that of other atoms, so the barrier of the hopping atom's own step may differ.", "The end lies under 0.05 eV below the top, on the band or in the single points, so the guest may fall straight back.", "At the start, a host atom lies over 1 Å from its place in the hop of the host's own atom.", "At the end, a host atom lies over 1 Å from its place in the hop of the host's own atom."]}}, {"hop": 3, "cell": 3, "between_sites_of": "Ti", "barrier_eV": {"r²SCAN": 0.8, "PBEsol": 0.74, "RPBE": 0.76}, "end_over_start_eV": {"r²SCAN": 0.66, "PBEsol": 0.48, "RPBE": 0.59}, "substitution_energy_eV": {"r²SCAN": 3.94, "PBEsol": 3.59, "RPBE": 3.63}, "binding_to_the_vacancy_eV": {"r²SCAN": 0.42, "PBEsol": 0.4, "RPBE": 0.39}, "activation_over_the_host's_own_atom_eV": {"r²SCAN": -1.13, "PBEsol": -1.18, "RPBE": -1.1}, "barrier_of_the_host's_own_atom_eV": {"r²SCAN": 1.51, "PBEsol": 1.51, "RPBE": 1.46}, "vacancy's_formation_energy_with_no_guest_eV": {"r²SCAN": 3.97, "PBEsol": 4.35, "RPBE": 3.72}, "log10_of_the_hop's_rate_per_s": {"100 °C": {"r²SCAN": 2.1, "PBEsol": 2.9, "RPBE": 2.7, "spread": 0.8}, "400 °C": {"r²SCAN": 7.2, "PBEsol": 7.6, "RPBE": 7.5, "spread": 0.4}}, "in_r²SCAN": {"with_no_vacancy": {"distance_from_the_site_Å": 0.3, "neighbours": {"B": {"count": 6, "shortest_Å": 2.17, "mean_Å": 2.26}, "Ti": {"count": 4, "shortest_Å": 2.7, "mean_Å": 2.87}}, "charge_e": 0.45, "volume_Å³": 13.4, "moment_μB": 0.0}, "at_the_start": {"neighbours": {"B": {"count": 6, "shortest_Å": 2.09, "mean_Å": 2.23}, "Ti": {"count": 3, "shortest_Å": 2.77, "mean_Å": 2.9}}, "charge_e": 0.46, "volume_Å³": 14.0, "moment_μB": 0.0, "atoms_near": "B 1.20 0.55 1.63; B 1.00 0.77 -1.70; B 1.17 -1.02 -1.65; B 0.37 -0.98 2.05; B -1.24 1.84 -0.64; B -2.18 0.45 -0.66; B -0.24 1.73 -2.06; Ti 1.19 -2.47 0.41; B -2.55 -1.12 -0.29; Ti 2.80 0.39 -0.37; B -1.20 -0.07 2.82; Ti -0.57 -2.49 -1.72; B -2.32 -0.84 -2.03; B -0.87 1.69 2.62; B 0.81 2.12 2.42; Ti -1.87 -2.18 1.79; B 2.11 0.00 -2.71; B -1.21 3.25 0.39; Ti -0.36 -0.09 -3.52; B 2.40 1.71 2.01"}, "at_the_top": {"neighbours": {"B": {"count": 4, "shortest_Å": 1.97, "mean_Å": 2.07}, "Ti": {"count": 1, "shortest_Å": 2.58, "mean_Å": 2.58}}, "charge_e": 0.47, "volume_Å³": 14.8, "moment_μB": 0.0, "atoms_near": "B -1.78 0.51 -0.69; B 0.46 -0.85 -1.77; B 0.85 -0.83 1.64; B -0.73 0.24 -2.12; B -1.61 1.95 0.32; Ti 2.35 -0.97 -0.43; B 0.44 0.84 2.47; B -2.73 -0.85 -0.72; B -1.28 0.40 2.63; B 1.99 0.29 2.22; B 0.02 -2.33 2.11; B 0.90 -2.55 -1.72; B 1.31 2.26 1.86; B 2.86 1.55 -0.71; B -2.47 1.45 1.74; Ti -1.47 2.39 -1.82; Ti 1.60 0.94 -2.88; B 2.25 2.60 0.48; B -1.58 -1.37 2.78; B 1.72 -1.38 -2.74"}, "moving_most_across_the_top": "the guest", "at_the_end": {"neighbours": {"B": {"count": 5, "shortest_Å": 2.11, "mean_Å": 2.2}, "Ti": {"count": 4, "shortest_Å": 2.57, "mean_Å": 2.92}}, "charge_e": 0.33, "volume_Å³": 14.7, "moment_μB": 0.0}, "jump_Å": 1.97, "neighbours_left_behind": 5, "other_atoms_that_moved_over_1_Å": [], "band": [[0.0, 0.0], [0.0, 0.05], [0.2, 0.09], [0.6, 0.39], [1.1, 0.73], [1.4, 0.79], [1.7, 0.71], [2.0, 0.65]], "moved_with_spin": false, "rise_in_the_cell's_pressure_from_start_to_top_GPa": 0.28, "estimated_change_at_a_relaxed_volume_eV": {"barrier": 0.0}}}, {"hop": 4, "cell": 3, "between_sites_of": "Ti", "no_binding": "The guest's places with and without the vacancy are 1.2 Å apart, so the difference between two sites might count as binding.", "doubts": ["At the start, the guest lies over 1 Å from its place in the hop of the host's own atom."], "barrier_eV": {"r²SCAN": 0.46, "PBEsol": 0.39, "RPBE": 0.4}, "end_over_start_eV": {"r²SCAN": 0.23, "PBEsol": 0.19, "RPBE": 0.18}, "substitution_energy_eV": {"r²SCAN": 4.45, "PBEsol": 4.0, "RPBE": 4.11}, "barrier_of_the_host's_own_atom_eV": {"r²SCAN": 2.16, "PBEsol": 2.25, "RPBE": 2.08}, "vacancy's_formation_energy_with_no_guest_eV": {"r²SCAN": 3.67, "PBEsol": 3.9, "RPBE": 3.43}, "log10_of_the_hop's_rate_per_s": {"100 °C": {"r²SCAN": 6.6, "PBEsol": 7.7, "RPBE": 7.5, "spread": 1.1}, "400 °C": {"r²SCAN": 9.7, "PBEsol": 10.2, "RPBE": 10.1, "spread": 0.5}}, "in_r²SCAN": {"with_no_vacancy": {"distance_from_the_site_Å": 0.2, "neighbours": {"B": {"count": 6, "shortest_Å": 2.24, "mean_Å": 2.3}, "Ti": {"count": 6, "shortest_Å": 2.67, "mean_Å": 2.9}}, "charge_e": 0.4, "volume_Å³": 13.2, "moment_μB": 0.0}, "at_the_start": {"neighbours": {"B": {"count": 4, "shortest_Å": 2.11, "mean_Å": 2.14}, "Ti": {"count": 4, "shortest_Å": 2.48, "mean_Å": 2.9}}, "charge_e": 0.33, "volume_Å³": 14.9, "moment_μB": 0.0, "atoms_near": "B -1.85 0.69 0.74; B -1.61 0.78 -1.13; B 1.94 0.51 -0.72; B -0.22 -1.91 1.03; Ti 1.97 -0.83 1.26; B -1.66 2.27 0.32; B -1.49 -0.53 -2.41; B 1.68 2.28 -0.68; Ti -1.13 -0.51 2.68; B -0.72 -2.88 -0.27; Ti 0.36 1.50 -2.56; B 1.09 0.65 2.84; Ti -2.78 -1.48 -0.19; B 0.09 -0.98 -3.09; B 0.47 3.29 -1.05; B -3.18 0.16 1.55; B -0.61 3.53 0.28"}, "at_the_top": {"neighbours": {"B": {"count": 5, "shortest_Å": 2.13, "mean_Å": 2.25}, "Ti": {"count": 2, "shortest_Å": 2.52, "mean_Å": 2.7}}, "charge_e": 0.5, "volume_Å³": 14.1, "moment_μB": 0.0, "atoms_near": "B -2.12 -0.26 0.08; B 1.65 -0.29 -1.36; B -1.79 1.32 -0.36; B 0.83 -0.15 2.12; B 1.41 1.48 -1.33; Ti 1.70 -1.77 0.56; B -1.93 -0.05 -1.74; B 1.66 1.33 1.81; B -0.84 2.68 -0.36; B -0.55 -2.75 0.47; Ti -1.44 -1.38 2.08; B 0.23 2.54 -1.73; B -0.76 0.73 3.06; Ti 0.10 0.69 -3.21; Ti 3.26 1.10 -0.13; Ti 1.42 3.22 0.22; B 2.52 0.76 -2.43"}, "moving_most_across_the_top": "the guest", "at_the_end": {"neighbours": {"B": {"count": 6, "shortest_Å": 2.18, "mean_Å": 2.24}, "Ti": {"count": 3, "shortest_Å": 2.66, "mean_Å": 2.83}}, "charge_e": 0.51, "volume_Å³": 13.6, "moment_μB": 0.0}, "jump_Å": 1.76, "neighbours_left_behind": 6, "other_atoms_that_moved_over_1_Å": [], "band": [[0.0, 0.0], [0.3, 0.1], [0.7, 0.36], [1.1, 0.48], [1.2, 0.46], [1.5, 0.34], [1.8, 0.28]], "moved_with_spin": false, "rise_in_the_cell's_pressure_from_start_to_top_GPa": -0.16, "estimated_change_at_a_relaxed_volume_eV": {"barrier": 0.0}}}], "run_times": ["r²SCAN relaxations and elastic bands in our DFT code, for a hop into a vacancy, 4 runs (119 atoms): 24 to 36 s each on one H200.", "searches for lower electronic states, and single points in r²SCAN, PBEsol and RPBE, in our DFT code, 6 runs (119 to 120 atoms): 23 to 74 s each on one H200.", "a search for paths on the learned potential PET-MAD-S 1.6, 4 runs (119 atoms): 678 to 1,087 s each on 4 vCPUs (AMD EPYC).", "r²SCAN relaxations and elastic bands in our DFT code, for a hop into a vacancy, 4 runs (119 atoms): 20 to 58 s each on one H100.", "searches for lower electronic states, and single points in r²SCAN, PBEsol and RPBE, in our DFT code, 9 runs (119 to 120 atoms): 22 to 73 s each on one H100.", "r²SCAN relaxations in our DFT code, of a guest on the host's site, 4 runs (120 atoms): 59 to 102 s each on 8 vCPUs (AMD EPYC 9755).", "r²SCAN relaxation of an element's crystal in our DFT code, 2 runs (2 atoms): 7 to 12 s each on 8 vCPUs (AMD EPYC).", "PBEsol relaxation of an element's crystal in our DFT code, 2 runs (2 atoms): 6 to 8 s each on 8 vCPUs (AMD EPYC).", "RPBE relaxation of an element's crystal in our DFT code, 2 runs (2 atoms): 7 to 8 s each on 8 vCPUs (AMD EPYC)."]}